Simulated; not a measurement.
{"formula": "YScRuO6", "space_group": "P-31c", "property": "magnetic ordering temperature, exchange couplings and magnons", "method": {"name": "r²SCAN linear response, with a classical Monte Carlo", "program": "The DFT code and UppASD 6.0.2"}, "notes": ["These values belong to the calculated collinear order, which may well not be the real one, and another order would have others.", "The spins are turned slightly, with all the electrons free to relax, and the energy is mapped on E = −Σ J e·e over pairs of unit vectors, so a positive J favours parallel spins.", "The Curie–Weiss temperature is much rougher than an ordering temperature, and can have the wrong sign where couplings compete.", "A coupling's neighbours are the number of such pairs that an atom of its first site has, on average.", "The remaining notes are on the crystal's structure and ground state.", "Without a U, r²SCAN can turn an insulating oxide or halide with moments into a metal.", "r²SCAN can give a metal moments that are too large, or that the real one lacks, and can choose the wrong order."], "caution": "Some of these results are doubtful; see the notes after them.", "structure": {"cell": {"a": 5.228, "c": 9.568}, "sites": [["Y", "2b", 0, 0, 0], ["Sc", "2c", "1/3", "2/3", 0.25], ["Ru", "2d", "2/3", "1/3", 0.25], ["O", "12i", 0.0254, 0.3681, 0.6379]], "relaxed_in": "r²SCAN", "starting_structure": "a calculated one from the Alexandria database"}, "values": {"curie_temperature_K": 200, "mean_field_temperature_K": 266, "curie_weiss_temperature_K": 266, "model_keeps_the_order": true, "magnon_bandwidth_meV": 94, "spin_wave_stiffness_meV_Å2": 248, "exchange_stiffness_pJ_per_m": 1.8, "mean_spins_with_what_they_induce_μB": {"Ru": 2.0}, "chief_couplings": [{"pair": "Ru–Ru", "distance_Å": 5.23, "neighbours": 6, "J_meV": 6.35}, {"pair": "Ru–Ru", "distance_Å": 5.66, "neighbours": 6, "J_meV": 6.2}, {"pair": "Ru–Ru", "distance_Å": 9.31, "neighbours": 6, "J_meV": -0.44}, {"pair": "Ru–Ru", "distance_Å": 9.31, "neighbours": 6, "J_meV": -0.05}]}, "ground_state": {"method": "r²SCAN", "program": "dft", "energy_above_hull_meV_per_atom": 84, "magnetic_order": "ferromagnetic"}, "notes_on_the_results": {"notes": ["An oxide or a halide without a gap is often a false metal, whose couplings can be far from the real crystal's.", "In this calculation it is a metal.", "All of one atom's couplings add up to: Ru +68.9 meV. The model fades them out between 12 and 24 Å, and each sum is of the faded ones, though the chief couplings are given whole.", "In the model this order is stable against every small turn, so no spiral, canting or other order lies lower.", "The magnons are from linear spin-wave theory without anisotropy. Their stiffness is the geometric mean of three principal values that run from 220 to 320 meV Å². The higher magnons would be broadened by the electrons' spin flips.", "The response is on a k-mesh of 600 points, with a smearing of 0.1 eV.", "A metal's distant couplings converge slowly. In our test on 142 metals of up to 16 atoms, by the force theorem, a k-mesh 1.5 times as fine, with the couplings faded out by 36 Å, changed the mean-field temperature by a median 1%. It changed those stiffnesses and magnon speeds that we would give as values by a median 3%, and one in ten by over 14%, and it reversed the order's stability against small turns in 9 of the metals.", "The remaining notes are on the crystal's structure and ground state.", "The Ru ions lie on a symmetry axis and, by a rough count from the net moment, may have their d level partly filled. Uniform strains that split it led to no clearly lower state, but no run started from a Jahn–Teller distortion that alternates from ion to ion. So r²SCAN could have missed a gap that needs such a distortion, or an order of the orbitals or charges.", "The ground state leaves out spin–orbit coupling, which is strong on Ru, and can change or remove the moments, and with them the order and any gap."]}, "run_times": {"this_property": ["r²SCAN single point (18 atoms, 75 k-points, spin-polarised, light settings): 11 s on 4 vCPUs (AMD EPYC).", "r²SCAN single point with exchange couplings (18 atoms, 600 k-points, spin-polarised): 3.3 min on 8 vCPUs (Intel Xeon).", "UppASD, classical Heisenberg Monte Carlo temperature scan with the model's ground state and spin waves (2 spins and 502 couplings per cell, supercells of some thousands of spins): 2.4 min on 2 vCPUs (AMD EPYC).", "Together these used 32 vCPU-minutes."]}}